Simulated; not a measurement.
{"formula": "CaCoIr2Ga4", "space_group": "R-3m", "property": "magnetic moments under pressure", "method": {"name": "r²SCAN, from cells of slightly less and more volume with the shape and atoms relaxed, at 0 K", "program": "dft", "known_error": "In our tests of r²SCAN on three strongly magnetic metals, the net moment's fall with pressure was within 12% of the measured one in two of them, but three times too small in YFe₂, and in 29 crystals whose d ln m/d ln V was 1 or more, another meta-GGA found no magnetic order in half, and typically differed by a factor of two in the rest."}, "notes": ["The values leave out spin–orbit coupling.", "The remaining notes are on the crystal's structure and ground state.", "r²SCAN puts the magnetic metals Cr, Fe and Co too low in energy beside many of their compounds, so one that has been made can seem unstable, most of all where that element is among its competing phases.", "r²SCAN can give a metal moments that are too large, or that the real one lacks, and can choose the wrong order."], "caution": "The crystal's structure or ground state is in some doubt; see the notes after the results.", "values": {"log_moment_slope_with_log_volume": 1.62, "hydrostatic_bulk_modulus_GPa": 93.3}, "structure": {"cell": {"a": 4.171, "c": 26.285}, "sites": [["Ca", "3a", 0, 0, 0], ["Co", "3b", 0, 0, 0.5], ["Ir", "6c", 0, 0, 0.2345], ["Ga", "6c", 0, 0, 0.1351], ["Ga", "6c", 0, 0, 0.4054]], "relaxed_in": "r²SCAN", "starting_structure": "a calculated one from the Alexandria database"}, "ground_state": {"method": "r²SCAN", "program": "dft", "energy_above_hull_meV_per_atom": 68, "magnetic_order": "antiferromagnetic"}, "notes_on_the_results": {"notes": ["With 2% less and more volume (steps of 0.02 in ln V), and the shape and atoms relaxed, in the same magnetic order, the pressure changes by +1.94 and −1.79 GPa, which is a bulk modulus of 93.3 GPa. Each 1% of volume changes a by 0.18% and c by 0.64%.", "The integral of the spin density's size, which is 0.22 μB per atom, changes by −3.43% when squeezed and by +3.04% when stretched, so d ln m/d ln V is 1.62.", "The remaining notes are on the crystal's structure and ground state.", "A non-collinear magnetic order, of which none was calculated, is likely to be lower."]}, "run_times": {"this_property": ["r²SCAN relaxation in a fixed cell, 7 runs (32 atoms, 189 k-points, spin-polarised): from 1.8 min (2 steps) to 4.0 min (4 steps) on 16 vCPUs, summing to 19 min."]}}